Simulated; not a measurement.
{"material": "amorphous SiO₂/largely crystalline HfO₂ with an oxide layer of 50% La and 50% Lu", "family": "dipole layers between amorphous silica and largely crystalline hafnia", "design": {"dopant": "La", "codopant": "Lu", "share": 50}, "added_cations_1e14_per_cm2": {"La": 3.63, "Lu": 3.63}, "method": "Learned potentials made this structure. NEP89 quenched the two films, and PET-MAD relaxed them, and then, with every mass set to 25 u, melted the middle of the stack at 5000 K, held it at 3200 K for 4.5 ps, cooled it to 1400 K in 9 ps and then to 100 K, and relaxed it. r²SCAN at 500 eV (PAW, Γ point, dipole correction) then relaxed it for up to 12 steps, towards 0.12 eV/Å. Atoms tagged 0 stayed where the potentials put them, and those tagged 2 moved as one body. The undoped stacks' and crystalline oxides' values were calculated beforehand in the DFT code, with the same PAW files. A threshold shift is the vacuum step of a blank, which is the same stack with a layer of HfO₂, less this stack's.", "check_against_measurements": "This method missed its check: for six elements, differences between mean shifts were 0.32 V off, where 0.25 was allowed and predicting no change gives 0.44. That supports a large change's direction, and not its size. The other quantities are unchecked. No measured shift was compared for Lu.", "limits": "There is no silicon channel, gate metal or fixed charge, and the layer was put at the interface by hand. The potentials have no explicit long-range electrostatics. PET-MAD's energies favour large dipoles more than r²SCAN's do, so it probably exaggerates differences between layers. The slab's free faces can set its gap. The melt's height is fixed by an assumed volume for each oxide, which the added thickness mostly repeats.", "note": "This is one small glass. Its step scatters from glass to glass by 0.6 to 1.2 V, depending on the layer, so only the mean of many is a prediction. A state's shares are as the DFT code divides it among the atoms, and another division would give other shares.", "zero_of_the_shifts": "The blank only adds HfO₂ to HfO₂, which should shift nothing, yet its vacuum step lies 0.26 ± 0.05 V from that of the stack with no layer, for an unknown cause. So the zero of these shifts is unsure by about that much, and those from the blank were mostly more negative than the measured ones.", "threshold_shift_of_all_cells_V": {"mean": -0.413, "standard_error": 0.068, "cells": 128, "mean_from_the_stack_with_no_layer": -0.148}, "r2SCAN": {"vacuum_step_hafnia_less_silica_eV": -1.876, "slab_gap_eV": 3.657, "highest_filled_state_shares": {"O": 0.94, "Si": 0.02, "Hf": 0.01, "La": 0.0, "Lu": 0.01}, "lowest_empty_state_shares": {"O": 0.41, "Si": 0.0, "Hf": 0.58, "La": 0.02, "Lu": 0.0}, "threshold_shift_V": 0.181, "largest_force_left_eV_per_angstrom": 0.116, "dopants": {"La": {"effective_coordination_number": 5.5, "oxygen_bond_angstrom": 2.43, "share_of_its_oxygens_on_Si": 0.36, "share_of_its_oxygens_on_Hf": 0.68}, "Lu": {"effective_coordination_number": 5.44, "oxygen_bond_angstrom": 2.206, "share_of_its_oxygens_on_Si": 0.42, "share_of_its_oxygens_on_Hf": 0.53}}, "Si_O_Si_bridges": 42, "oxygens_on_one_Si": 12, "O_O_bonds": 0}, "structure_from_the_learned_potentials": {"cell_angstrom": [10.5, 10.5, 29.0], "elements": "O O O O O Si Si O O O O O O O Si O O Si O O O Si Si Si Si O O Si O O O Si O Si O O O O O O O Si O O O Si O Si O O Si Si O O Si O Si O O Si Si O O O Si O Si O O Si O Si O O O O Hf Hf O Hf Hf O O O O O O O O Hf O O Hf Hf O Hf O Hf Hf O O O Hf O Hf Hf O Hf O Hf O O O O Hf O Hf Hf O Hf O Hf O Hf O O O O O O O O O O O O O O O Hf Hf Hf O O La Lu O O O O O Lu Lu O La La O Lu O O La O O O", "tags": "00010000110000011110000101110100111110010010011010111110110100111001111021121221221111122221212221111121122211212212122211121112221211222121211211111111111111111111", "positions_angstrom": [[8.595, 2.858, 5.147], [7.49, 2.323, 7.457], [4.572, 2.184, 7.742], [7.116, 4.933, 13.897], [8.938, 7.068, 8.398], [7.246, 3.088, 6.048], [4.482, 1.883, 6.152], [7.182, 4.684, 6.331], [7.317, 0.284, 12.628], [4.321, 0.261, 9.604], [0.291, 10.341, 7.812], [3.583, 8.041, 5.695], [9.866, 8.601, 6.105], [5.073, 6.066, 6.259], [10.054, 2.414, 5.749], [5.834, 3.13, 17.495], [9.833, 4.779, 11.551], [5.079, 1.686, 9.304], [4.706, 3.008, 10.103], [5.875, 2.416, 5.468], [7.478, 7.368, 6.297], [3.532, 6.531, 6.299], [8.811, 2.454, 8.379], [7.576, 5.898, 15.076], [6.568, 6.095, 6.834], [8.684, 3.67, 9.432], [2.218, 8.74, 10.085], [1.502, 1.813, 11.09], [2.935, 6.519, 7.82], [3.371, 5.068, 9.94], [10.207, 0.818, 5.411], [3.209, 9.513, 6.283], [0.167, 2.538, 10.612], [0.806, 8.69, 10.858], [10.174, 10.011, 14.092], [1.912, 0.75, 9.915], [8.974, 1.12, 9.252], [2.65, 5.409, 5.485], [6.499, 6.269, 8.455], [6.524, 1.338, 10.052], [4.184, 0.282, 5.907], [2.167, 3.931, 6.026], [0.936, 5.587, 9.515], [8.343, 9.506, 7.924], [10.048, 2.59, 7.359], [7.639, 6.892, 9.412], [4.344, 4.513, 12.444], [9.527, 10.202, 8.821], [7.588, 6.116, 10.858], [0.786, 3.398, 5.323], [3.794, 3.94, 11.036], [1.162, 10.332, 13.491], [10.115, 9.521, 10.164], [5.575, 7.692, 12.198], [0.567, 5.732, 11.091], [2.064, 4.099, 7.661], [2.896, 10.043, 9.332], [2.287, 10.193, 14.598], [1.741, 9.798, 5.687], [9.329, 3.391, 10.905], [8.673, 8.107, 7.129], [3.147, 9.31, 7.885], [0.002, 7.293, 11.199], [6.579, 7.178, 15.381], [7.052, 7.537, 11.598], [3.262, 2.797, 5.622], [2.335, 5.307, 8.732], [7.238, 8.318, 10.13], [5.786, 2.302, 12.405], [6.959, 1.536, 11.642], [9.063, 6.495, 14.784], [0.245, 10.005, 6.221], [3.731, 2.757, 23.786], [1.4, 4.392, 15.944], [10.304, 6.29, 20.132], [1.289, 2.756, 23.847], [6.097, 4.374, 19.086], [2.438, 4.506, 23.421], [8.938, 8.005, 21.832], [6.946, 9.805, 17.385], [10.35, 6.255, 22.322], [8.979, 9.761, 23.783], [4.139, 2.496, 14.778], [5.194, 6.383, 20.25], [6.126, 7.875, 18.092], [10.445, 9.815, 20.228], [7.761, 3.258, 19.246], [8.978, 2.76, 23.785], [6.537, 2.758, 23.84], [2.437, 1.005, 23.42], [6.218, 1.008, 22.022], [7.663, 5.87, 19.519], [7.684, 4.507, 23.414], [3.2, 4.773, 19.708], [1.289, 9.754, 23.845], [10.352, 2.757, 22.316], [8.941, 1.014, 21.829], [9.29, 4.478, 19.722], [9.21, 0.838, 19.499], [5.204, 0.047, 16.838], [5.393, 9.317, 20.17], [2.713, 1.739, 17.291], [2.438, 8.004, 23.422], [7.938, 0.976, 17.913], [0.864, 8.033, 19.583], [5.1, 6.258, 22.312], [6.214, 4.508, 22.023], [7.685, 8.007, 23.414], [1.11, 7.233, 14.924], [0.853, 2.755, 16.975], [3.69, 1.008, 21.835], [7.786, 5.14, 16.521], [6.538, 6.258, 23.838], [3.731, 9.76, 23.792], [7.052, 7.813, 19.927], [3.689, 8.012, 21.836], [4.024, 8.013, 19.439], [7.687, 1.008, 23.412], [0.966, 1.007, 22.031], [10.353, 9.755, 22.316], [9.953, 4.02, 17.862], [4.945, 6.618, 16.501], [10.113, 2.651, 20.292], [5.1, 2.757, 22.314], [9.809, 2.176, 15.792], [4.744, 5.036, 15.325], [6.935, 2.298, 15.095], [0.964, 4.508, 22.035], [1.291, 6.255, 23.853], [3.734, 6.258, 23.789], [3.568, 7.809, 17.518], [6.539, 9.758, 23.84], [2.548, 2.967, 11.41], [0.674, 8.018, 17.657], [8.936, 4.513, 21.83], [3.687, 4.512, 21.832], [8.979, 6.257, 23.794], [4.789, 3.278, 20.097], [0.966, 8.002, 22.034], [5.638, 3.559, 13.905], [5.1, 9.758, 22.317], [4.556, 1.919, 16.542], [7.628, 9.804, 15.552], [6.216, 8.009, 22.024], [2.742, 5.454, 14.149], [7.987, 2.973, 16.862], [1.206, 1.121, 12.53], [2.49, 9.318, 19.581], [8.002, 8.06, 12.795], [4.419, 5.259, 18.136], [1.179, 9.064, 12.4], [9.981, 7.867, 13.486], [2.261, 8.613, 16.02], [0.244, 1.155, 18.311], [5.846, 9.007, 13.935], [2.214, 1.152, 19.633], [1.692, 5.686, 12.193], [8.496, 0.901, 14.423], [8.098, 9.309, 19.184], [2.431, 6.641, 19.79], [10.369, 6.048, 16.606], [1.926, 3.537, 19.024], [8.32, 2.51, 11.81], [3.932, 7.616, 15.037]]}, "structure_after_r2SCAN": {"cell_angstrom": [10.5, 10.5, 29.0], "elements": "O O O O O Si Si O O O O O O O Si O O Si O O O Si Si Si Si O O Si O O O Si O Si O O O O O O O Si O O O Si O Si O O Si Si O O Si O Si O O Si Si O O O Si O Si O O Si O Si O O O O Hf Hf O Hf Hf O O O O O O O O Hf O O Hf Hf O Hf O Hf Hf O O O Hf O Hf Hf O Hf O Hf O O O O Hf O Hf Hf O Hf O Hf O Hf O O O O O O O O O O O O O O O Hf Hf Hf O O La Lu O O O O O Lu Lu O La La O Lu O O La O O O", "tags": "00010000110000011110000101110100111110010010011010111110110100111001111021121221221111122221212221111121122211212212122211121112221211222121211211111111111111111111", "positions_angstrom": [[8.595, 2.858, 5.147], [7.49, 2.323, 7.457], [4.572, 2.184, 7.742], [7.013, 5.061, 13.808], [8.938, 7.068, 8.398], [7.246, 3.088, 6.048], [4.482, 1.883, 6.152], [7.182, 4.684, 6.331], [7.27, 0.324, 12.593], [4.267, 0.338, 9.636], [0.291, 10.341, 7.812], [3.583, 8.041, 5.695], [9.866, 8.601, 6.105], [5.073, 6.066, 6.259], [10.054, 2.414, 5.749], [5.682, 3.176, 17.413], [9.758, 4.839, 11.509], [5.083, 1.729, 9.295], [4.821, 3.118, 10.038], [5.875, 2.416, 5.468], [7.478, 7.368, 6.297], [3.532, 6.531, 6.299], [8.811, 2.454, 8.379], [7.455, 6.008, 15.006], [6.568, 6.095, 6.834], [8.652, 3.681, 9.413], [2.238, 8.746, 10.088], [1.489, 1.843, 11.028], [2.935, 6.519, 7.82], [3.368, 5.091, 9.929], [10.207, 0.818, 5.411], [3.209, 9.513, 6.283], [0.194, 2.651, 10.562], [0.823, 8.706, 10.848], [10.153, 10.1, 14.067], [1.831, 0.729, 9.88], [8.996, 1.126, 9.264], [2.65, 5.409, 5.485], [6.499, 6.269, 8.455], [6.524, 1.338, 10.026], [4.184, 0.282, 5.907], [2.167, 3.931, 6.026], [0.92, 5.607, 9.486], [8.343, 9.506, 7.924], [10.048, 2.59, 7.359], [7.624, 6.918, 9.401], [4.326, 4.551, 12.407], [9.527, 10.202, 8.821], [7.548, 6.176, 10.861], [0.786, 3.398, 5.323], [3.831, 3.956, 10.991], [1.13, 10.422, 13.443], [10.102, 9.486, 10.15], [5.494, 7.784, 12.112], [0.544, 5.726, 11.062], [2.064, 4.099, 7.661], [2.879, 10.062, 9.32], [2.27, 10.298, 14.539], [1.741, 9.798, 5.687], [9.311, 3.429, 10.879], [8.673, 8.107, 7.129], [3.147, 9.31, 7.885], [0.051, 7.304, 11.242], [6.467, 7.29, 15.316], [6.982, 7.605, 11.546], [3.262, 2.797, 5.622], [2.335, 5.307, 8.732], [7.194, 8.358, 10.072], [5.772, 2.357, 12.354], [6.941, 1.576, 11.608], [8.943, 6.606, 14.726], [0.245, 10.005, 6.221], [3.526, 2.871, 23.696], [1.302, 4.478, 15.902], [10.108, 6.41, 20.034], [1.084, 2.87, 23.757], [5.929, 4.432, 18.991], [2.233, 4.619, 23.331], [8.734, 8.119, 21.742], [6.832, 9.889, 17.27], [10.145, 6.369, 22.232], [8.774, 9.874, 23.692], [4.04, 2.596, 14.704], [5.003, 6.499, 20.168], [5.982, 7.986, 17.992], [10.268, 9.935, 20.14], [7.605, 3.338, 19.167], [8.774, 2.874, 23.695], [6.332, 2.871, 23.75], [2.232, 1.119, 23.33], [6.013, 1.122, 21.931], [7.47, 5.954, 19.427], [7.479, 4.621, 23.324], [3.04, 4.886, 19.614], [1.084, 9.868, 23.755], [10.147, 2.871, 22.226], [8.736, 1.128, 21.739], [9.112, 4.587, 19.632], [9.015, 0.954, 19.408], [5.104, 0.119, 16.648], [5.21, 9.427, 20.084], [2.557, 1.796, 17.224], [2.233, 8.118, 23.332], [7.77, 1.071, 17.822], [0.676, 8.145, 19.492], [4.895, 6.372, 22.222], [6.009, 4.622, 21.933], [7.48, 8.12, 23.324], [1.008, 7.294, 14.831], [0.722, 2.852, 16.907], [3.486, 1.122, 21.745], [7.638, 5.234, 16.444], [6.333, 6.372, 23.748], [3.526, 9.874, 23.702], [6.867, 7.907, 19.828], [3.484, 8.125, 21.745], [3.835, 8.123, 19.36], [7.482, 1.122, 23.322], [0.761, 1.12, 21.941], [10.148, 9.869, 22.226], [9.802, 4.118, 17.783], [4.835, 6.719, 16.425], [9.942, 2.764, 20.21], [4.895, 2.871, 22.223], [9.706, 2.268, 15.721], [4.685, 5.118, 15.278], [6.884, 2.392, 15.004], [0.759, 4.622, 21.945], [1.086, 6.369, 23.763], [3.529, 6.372, 23.699], [3.417, 7.887, 17.443], [6.334, 9.872, 23.75], [2.652, 2.886, 11.303], [0.514, 8.122, 17.57], [8.73, 4.627, 21.74], [3.482, 4.625, 21.742], [8.774, 6.37, 23.704], [4.612, 3.377, 20.027], [0.761, 8.116, 21.943], [5.595, 3.63, 13.851], [4.895, 9.872, 22.227], [4.39, 1.984, 16.46], [7.574, 9.874, 15.47], [6.011, 8.122, 21.933], [2.677, 5.49, 14.112], [7.87, 3.068, 16.789], [1.137, 1.21, 12.486], [2.306, 9.425, 19.482], [7.911, 8.147, 12.745], [4.275, 5.349, 18.055], [1.167, 9.146, 12.375], [9.889, 7.97, 13.436], [2.14, 8.683, 15.925], [0.056, 1.271, 18.234], [5.737, 9.108, 13.843], [2.003, 1.248, 19.572], [1.688, 5.541, 12.121], [8.448, 0.983, 14.362], [7.936, 9.396, 19.097], [2.247, 6.744, 19.694], [10.253, 6.131, 16.526], [1.772, 3.642, 18.941], [8.33, 2.515, 11.787], [3.817, 7.685, 14.964]]}, "run_times": ["melt and quench of 2 cells with the learned potential PET-MAD, 64 runs (164 atoms): 2,017 to 5,329 s each on 4 vCPUs (AMD EPYC, Intel Xeon).", "r²SCAN relaxation, 128 runs (164 atoms): 129 to 757 s each on 16 vCPUs (AMD EPYC, Intel Xeon).", "HSE06 single point, 4 runs (164 atoms): 446 to 732 s each on 16 vCPUs (AMD EPYC, Intel Xeon)."]}